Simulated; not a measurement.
{"formula": "K3Na2SnP3", "space_group": "Cmce", "property": "self-trapping of a carrier as a small polaron", "of": {"carrier": "electron"}, "method": {"name": "r²SCAN+rVV10 supercell at one k-point, searched from several distortions in PBEsol, with the carrier's self-interaction avoided by taking its energy from an orbital of the distorted, neutral cell and its forces from a run with a twentieth of it, and corrected for the cell's size", "program": "VASP 6.6.1, with our DFT code for the permittivities, and pydefect 0.10.1 for the correction", "known_error": "In 34 cases in oxides and halides, of which only three were free holes, it agreed with measurement on whether a carrier traps itself."}, "notes": ["A starting distortion around a single atom was calculated for Sn and K, and for no other element.", "The values leave out spin–orbit coupling.", "The remaining notes are on the crystal's structure and ground state.", "The gap in r²SCAN+rVV10 is typically 20 to 30% too narrow, by our tests."], "structure": {"cell": {"a": 19.827, "b": 6.617, "c": 14.904}, "sites": [["K", "8f", 0, 0.2359, 0.1802], ["K", "16g", 0.1673, 0.228, 0.8239], ["Na", "8d", 0.0808, 0, 0], ["Na", "8d", 0.2446, 0, 0], ["Sn", "8d", 0.4114, 0, 0], ["P", "8f", 0, 0.2043, 0.407], ["P", "16g", 0.1583, 0.2205, 0.604]], "relaxed_in": "r²SCAN+rVV10", "starting_structure": "a calculated one from the Materials Project"}, "values": {"trapping_energy_eV": 0.0}, "ground_state": {"method": "r²SCAN+rVV10", "program": "our DFT code", "energy_above_hull_meV_per_atom": 0, "magnetic_order": "none"}, "notes_on_the_results": {"notes": ["The supercell has 72 atoms, and its images lie 10.5 Å apart. In that cell, at one mean-value k-point, away from Γ, VASP relaxed four starting distortions with PBEsol, and then with r²SCAN+rVV10 the lowest that stayed localised. In r²SCAN+rVV10, at that k-point, the undistorted cell's lowest empty orbital is 34% on P, 33% on Sn and 30% on K, counting only what lies within spheres about the atoms, which would miss much of it if it is s-like. The electron's level is the energy of the lowest empty orbital of the distorted, neutral cell.", "A localised electron is only metastable, and costs 0.04 eV more than a free one at the conduction-band bottom. So the trapping energy is given as 0, though that cost is within this method's error. Its level lies 0.39 eV below that edge, and the distortion costs 0.43 eV.", "27% of its orbital is on one Sn, with 36% in all on four P and 8% on another Sn nearby. The first Sn's 4 bonds to P, of 2.53 to 2.61 Å, lengthen by between 0.09 and 0.14 Å.", "These energies already include pydefect's correction for the cell's small size, mostly for the ions' polarisation beyond it. It lowers the electron's energy by 0.13 eV and deepens its level by 0.27 eV, but those parts depend on the supercell, and only the totals belong to the crystal. The correction uses a high-frequency permittivity of 5.0 to 6.1 by axis, and a static permittivity of 8.6 to 13.2 by axis."]}, "run_times": {"this_property": ["Our DFT code, r²SCAN single point (36 atoms, 12 k-points): 25 s on 4 vCPUs (AMD EPYC).", "Our DFT code, r²SCAN single point (36 atoms, 48 k-points): 17 s on 16 vCPUs (AMD EPYC).", "Our DFT code, r²SCAN single point with band energies, 2 runs (36 atoms, 12 k-points): 20 s (bands at 23 k-points) and 27 s (bands at 59 k-points) on 16 vCPUs (AMD EPYC).", "Our DFT code, r²SCAN DFPT Γ-point phonons, permittivity and Born charges with their ground state (36 atoms, 16 k-points, further k-points of its own for the field's response): 3.0 min on 16 vCPUs (AMD EPYC).", "pydefect, finite-size charge corrections, 5 runs: 2 to 4 s each on 4 vCPUs (AMD EPYC), summing to 14 s."]}}